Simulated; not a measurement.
{"formula": "YMnPaO6", "space_group": "P312", "property": "magnetic ground state among collinear orders", "method": {"name": "r²SCAN+U (U = 1.7 eV on Mn)", "program": "dft", "known_error": "On oxides and halides with a U in our tests, it told rightly whether a magnet has a net moment or is an antiferromagnet in 158 of 184, missed measured ordered moments by 0.3 μB on average, and gave an order to 10 of 11 that really have none."}, "notes": ["The moments are spins alone, and a site's is that within a sphere whose radius is about 0.4 of its atom's shortest bond.", "The values with spin–orbit coupling rest on a further run, with no atom moved and the spins started along c. All the others leave it out.", "Few compounds of Pa have been made, so a missing competing phase is likelier than usual.", "In our tests on oxides, the gap in r²SCAN with a U missed measured ones by 0.5 eV on average, and was about as often too wide as too narrow."], "caution": "Some of these results are doubtful; see the notes after them.", "values": {"magnetic_order": "antiferromagnetic", "kind_of_order_is_decided_in_this_method": true, "net_moment_μB_per_formula_unit": 0.0, "site_moments_μB": {"Mn": [2.65, -2.65]}, "with_spin_orbit": {"sizes_of_spin_moments_μB": {"Mn": 2.65}}, "without_it_on_the_same_k_points": {"sizes_of_spin_moments_μB": {"Mn": 2.65}}, "list_of_orders": [{"order": "the ground state's order (spins opposed in all of the Mn–Mn pairs at 4.76 Å and none at 5.29 Å)", "energy_meV_per_magnetic_atom": -3.2}, {"order": "spins opposed in all of the Mn–Mn pairs at 4.76 Å and 2/3 at 5.29 Å", "energy_meV_per_magnetic_atom": -2.2}, {"order": "spins opposed in half of the Mn–Mn pairs at 4.76 Å and 2/3 at 5.29 Å", "energy_meV_per_magnetic_atom": -1.4}, {"order": "spins opposed in none of the Mn–Mn pairs at 4.76 Å and 2/3 at 5.29 Å", "energy_meV_per_magnetic_atom": -1.0}, {"order": "parallel spins", "energy_meV_per_magnetic_atom": 0}]}, "structure": {"cell": {"a": 5.286, "c": 4.756}, "sites": [["Y", "1a", 0, 0, 0], ["Mn", "1c", "1/3", "2/3", 0], ["Pa", "1f", "2/3", "1/3", 0.5], ["O", "6l", 0.0249, 0.3773, 0.232]], "relaxed_in": "r²SCAN+U (U = 1.7 eV on Mn)", "starting_structure": "a calculated one from the Alexandria database"}, "ground_state": {"method": "r²SCAN+U", "program": "dft", "energy_above_hull_meV_per_atom": 192}, "notes_on_the_results": {"notes": ["By their coarse meshes of k-points, the list's energies can be several meV off.", "Spins are opposed in all of the Mn–Mn pairs at 4.76 Å and in none at 5.29 Å. The spins form alternating (001) layers, 4.8 Å apart.", "This is the lowest state found from six collinear starts. The list's distances and energies, per Mn, are from rougher runs with fewer k-points, on the structure relaxed from parallel spins. With the full k-points, and relaxed only where that promised a gain, this state lies 3.2 meV per Mn below parallel spins. Relaxing this order promised next to no gain, so its structure is the one to which the parallel start relaxed. The list leaves out the state without moments, which lies at +3099."]}}